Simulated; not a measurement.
{"formula": "Cu2MgSiS4", "space_group": "Pmn2_1", "property": "relaxed structure and ground state", "method": {"name": "rVV10", "program": "VASP 6.6.1", "in_general": "The crystal is relaxed with density functional theory in VASP, a plane-wave PAW code, using rVV10, a nonlocal van der Waals functional, with spin. DFT starts from a learned potential's guess (PET-MAD or PET-OMat) where that lies near the starting structure, and from the starting structure too where the guess goes far. A few collinear magnetic orders are tried wherever a moment survives, and the relaxation keeps the starting symmetry unless such an order lowers it. All this is at 0 K, for perfectly ordered crystals, without zero-point energy, spin–orbit coupling or a Hubbard U. VASP gives the energies, forces and stresses, and our own optimiser moves the atoms and the cell, with the stress corrected for the finite cutoff."}, "structure": {"cell": {"a": 7.613, "b": 6.481, "c": 6.243}, "sites": [["Cu", "4b", 0.2481, 0.1771, 0], ["Mg", "2a", 0, 0.3434, 0.4888], ["Si", "2a", 0, 0.6768, 0.9909], ["S", "2a", 0, 0.3587, 0.8849], ["S", "2a", 0, 0.692, 0.3378], ["S", "4b", 0.2293, 0.8373, 0.8694]], "relaxed_in": "rVV10", "starting_structure": "a measured one from the Crystallography Open Database", "before_relaxation": {"space_group": "Pmn2_1", "cell": {"a": 7.563, "b": 6.448, "c": 6.179}, "sites": [["Cu", "4b", 0.2474, 0.1775, 0], ["Mg", "2a", 0, 0.3456, 0.4927], ["Si", "2a", 0, 0.6773, 0.9934], ["S", "2a", 0, 0.3632, 0.8857], ["S", "2a", 0, 0.6917, 0.3361], ["S", "4b", 0.2286, 0.8357, 0.8725]]}}, "values": {"volume_Å3_per_atom": 19.25, "density_g_per_cm3": 3.32, "formation_energy_eV_per_atom": -0.755, "band_gap_eV": 1.44, "least_direct_gap_eV": 1.44, "magnetic_order": "none"}, "measured": ["Measured at an unlisted temperature: a = 7.563 Å, b = 6.448 Å and c = 6.179 Å (Liu et al., Journal of Solid State Chemistry, 2013; COD 1562593). The relaxed volume is 2.2% larger. In the measured cell, the relaxed fractional coordinates put every atom within 0.03 Å of its measured place."], "notes_on_the_results": {"notes": ["Relaxed Cu₂MgSiS₄: space group Pmn2_1, 16 atoms in the primitive cell, 19.25 Å³ per atom, 3.32 g/cm³", "Neighbours: Cu has 4 S at 2.31 to 2.35 Å [CuS₄ tetrahedron, angles 104 to 113°]. Mg has 4 S (1 at 2.45 and 3 at 2.48 Å) [MgS₄ tetrahedron]. Si has 4 S (1 at 2.16 and 3 at 2.17 Å) [SiS₄ tetrahedron]. S1 has 1 Si at 2.16 Å, 2 Cu at 2.34 Å and 1 Mg at 2.48 Å. S2 has 1 Si at 2.17 Å, 2 Cu at 2.33 Å and 1 Mg at 2.45 Å. S3 has 1 Si at 2.17 Å, 2 Cu at 2.31 and 2.35 Å and 1 Mg at 2.48 Å. The shortest Cu–Mg distance is 3.65 Å, Cu–Si 3.74 Å, Cu–Cu 3.78 Å and Mg–Si 3.79 Å.", "Formation energy: −0.755 eV per atom, from fcc Cu (space group Fm-3m), hcp Mg (space group P6_3/mmc), Si (space group Fd-3m) and orthorhombic S₈ (space group Fddd).", "Magnetism: no moments survive from a start with parallel spins.", "Band gap (rVV10): 1.44 eV, direct, at Γ."]}, "run_times": {"this_calculation": ["VASP, rVV10 single point, 2 runs (16 atoms): 51 s (3×3×3 k-mesh, spin-polarised, light settings) and 74 s (72 k-points) on 32 vCPUs (AMD EPYC).", "The learned potential PET-OMat, finite-difference Hessian to precondition DFT's relaxation (16 atoms): 13 s on 4 vCPUs (AMD EPYC).", "VASP, rVV10 relaxation (16 atoms, 3×3×3 k-mesh, 3 steps): 1.7 min on 32 vCPUs (AMD EPYC).", "VASP, rVV10 single point with band energies (16 atoms, 36 k-points, bands at 76 k-points): 1.7 min on 32 vCPUs (AMD EPYC).", "Together these used 2.9 vCPU-hours."]}}